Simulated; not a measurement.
{"formula": "Rb3InSi5O12(OH)2", "space_group": "Cc", "property": "refractive index and optical absorption", "method": {"name": "r²SCAN by independent particles, moved to HSE06's gap, without excitons, local fields, phonons or spin–orbit coupling", "program": "dft", "known_error": "In our tests on 54 crystals with direct gaps over 1.2 eV, it missed the refractive index measured below the gap by 3% on average, while Abbe numbers were about a quarter too high, and absorption near the edge was often only half the measured."}, "notes": ["The onsets share the error of HSE06's gap. In our tests on 19 crystals other than halides to which it gave over 6 eV, HSE06 missed the measured gap, mostly an edge of absorption, by 0.65 eV on average, and was usually too narrow.", "The remaining notes are on the crystal's structure and ground state.", "The gap in r²SCAN is typically 20 to 30% too narrow, by our tests."], "structure": {"cell": {"a": 9.098, "b": 11.565, "c": 13.94, "beta": 102.86}, "sites": [["Rb", "4a", 0, 0.0039, 0], ["Rb", "4a", 0.0229, 0.2289, 0.266], ["Rb", "4a", 0.0569, 0.2212, 0.7362], ["In", "4a", 0.2491, 0.2478, 0.5277], ["H", "4a", 0.156, 0.4316, 0.4197], ["H", "4a", 0.2933, 0.421, 0.3281], ["Si", "4a", 0.1058, 0.327, 0.0088], ["Si", "4a", 0.2181, 0.4979, 0.1749], ["Si", "4a", 0.3487, 0.0463, 0.3727], ["Si", "4a", 0.362, 0.1759, 0.9818], ["Si", "4a", 0.3679, 0.0025, 0.1633], ["O", "4a", 0.0062, 0.2439, 0.5073], ["O", "4a", 0.0216, 0.4171, 0.9239], ["O", "4a", 0.0498, 0.4828, 0.1981], ["O", "4a", 0.2066, 0.2503, 0.9492], ["O", "4a", 0.2281, 0.4006, 0.0901], ["O", "4a", 0.2268, 0.1107, 0.4183], ["O", "4a", 0.2301, 0.3741, 0.4131], ["O", "4a", 0.2557, 0.3757, 0.6431], ["O", "4a", 0.2713, 0.1124, 0.6389], ["O", "4a", 0.3198, 0.0728, 0.2544], ["O", "4a", 0.3393, 0.4578, 0.2748], ["O", "4a", 0.3394, 0.0949, 0.0731], ["O", "4a", 0.3507, 0.0949, 0.8837], ["O", "4a", 0.4924, 0.2495, 0.5533]], "relaxed_in": "r²SCAN", "starting_structure": "a measured one from the Crystallography Open Database"}, "values": {"refractive_index_at_long_wavelengths": 1.56, "electronic_permittivity": 2.43, "refractive_index_at_589_nm": 1.57, "birefringence_at_long_wavelengths": 0.009, "birefringence_at_589_nm": 0.01, "abbe_number": 73, "onset_of_direct_absorption_at_1_per_μm_eV": 6.34, "onset_above_band_gap_eV": 0.28, "onset_of_direct_absorption_at_10_per_μm_eV": 7.68, "direct_absorption_at_589_nm_per_μm": 0, "efficiency_of_an_ideal_solar_cell_0.5_μm_thick_by_direct_absorption_percent": 0.0}, "ground_state": {"method": "r²SCAN", "program": "dft", "energy_above_hull_meV_per_atom": 0, "magnetic_order": "none"}, "notes_on_the_results": {"notes": ["Every transition is moved up by 1.10 eV, which makes the least direct gap 6.06 eV, as in HSE06. That is also its band gap.", "The transition across r²SCAN's least direct gap, at Γ, is weak: its Kane energy 2|p|²/m is 0.23 eV, as a mean over polarisations. The first transition at that point whose mean Kane energy is 1 eV or more lies 1.52 eV higher.", "Some polarisation reaches 1 per μm at 6.27 eV, and at 6.41 eV all of them do, a spread of 0.14 eV. The first polarisation lies nearly perpendicular to the ab plane and the last along a, 82° apart.", "Up to 13 eV, the mean ε₂, smoothed by 0.1 eV, has a peak of 2.2 at 11.5 eV."]}, "run_times": {"this_property": ["HSE06 single point with band energies (50 atoms, 9 k-points, bands at 5 k-points): 65 s on 16 vCPUs (AMD EPYC).", "r²SCAN single point with independent-particle optics (50 atoms, 24 k-points, 12-point k-mesh for the optics, 297 bands, k·p interpolation between the k-points): 65 s on 16 vCPUs (AMD EPYC).", "r²SCAN single point with independent-particle optics (50 atoms, 24 k-points, 1 k-point for the optics, 95 empty bands): 35 s on 16 vCPUs (AMD EPYC).", "Together these used 44 vCPU-minutes."]}}